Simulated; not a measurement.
{"fragment": "NbBr4", "formula": "NbBr4", "face": "NbSi₂(10-12)", "about": "Part of a network of reactions for the thermal atomic layer deposition of NbSi2 on itself. The slab was cut from the crystal at rev-vdW-DF2's lattice (a = 4.810, c = 6.607 Å), and is 7.6 Å thick, with its lowest 52% of atoms held and Si outermost. In rev-vdW-DF2 it had the lowest surface energy, by only 1 to 3%, of 24 endings of 6 low-index faces that aren't polar, each in its smallest cell, at chemical potentials midway between those of the film's equilibria with its two neighbouring solids. In rev-vdW-DF2's tests of this slab with Cl, CO and an adatom, a finer k-mesh than the energies' moved an energy of adsorption by up to 0.006 eV (0.5%), a wider cell (where the site was the same) by 0.01 eV (1.0%), and more held layers by 0.03 eV (2.5%), where the percentages are of those energies' mean size.", "method": "Plane-wave PAW DFT. rev-vdW-DF2 made the structures and vibrations, from starts that learned potentials proposed, and r²SCAN+rVV10, optB88-vdW and RPBE are single points on those structures. optB88-vdW is close kin to rev-vdW-DF2, so their agreement shows little, and RPBE has no dispersion, so it binds large fragments too weakly. A star marks what is adsorbed. Each fragment is alone in its cell on a clean face, where a film that grows is crowded and rough. Energies are electronic, with no zero-point energy unless they say so. The slab is Nb27Si60, with its lowest 45 atoms held, in a cell of 1.53 nm² by 25 Å, with a dipole correction. Its k-mesh is 2×2 shifted for structures and 3×3 shifted for energies, which are extrapolated from a Gaussian smearing of 0.2 eV. Each energy had a search for lower electronic states. rev-vdW-DF2's also tested for a magnet, and the other methods have spin only where it found one. Free molecules and solids were relaxed in rev-vdW-DF2 too, in cells and meshes of their own, and each method has one cutoff for them and the slab. Atoms count as bonded within 1.22 times the sum of their covalent radii plus 0.1 Å, and hollows of different stacking aren't told apart. Wavenumbers are with the slab held still, so by the reduced mass the stretch of a bond to one of its atoms is too low, by up to about half where that atom is much the lighter.", "search": "The learned potential PET-MAD relaxed 112 starts, which were made by docking it at random sites. It then tried 96 changes to the lowest. Another learned potential relaxed 144 more starts. DFT relaxed 3 of the proposed structures.", "known_errors": ["Against 9 binding energies of H, O and small molecules on Ru, Rh and Ir, derived from measurements, the mean absolute error was 0.33 eV (29% of the mean size) in rev-vdW-DF2, 0.49 (43%) in r²SCAN+rVV10, 0.33 (29%) in optB88-vdW and 0.29 (25%) in RPBE. In rev-vdW-DF2, all of them were too strong. RPBE's error is mostly that of NH₃ and two alkanes, which it binds too weakly or not at all. In rev-vdW-DF2, 7 differences between them of over 0.2 eV (0.61 on average) were 25% off, and 100% had the right sign. So rev-vdW-DF2 missed our pass mark (0.2 eV and 25%, with differences under 50% off and 85% right in sign). Trends between faces are barely tested. No measured case had a halogen, a precursor or a large ligand, or was on Mo or a compound.", "In all 26 whole reactions that were checked against tabulated enthalpies (of metal halides, carbonyls and RuO₄), all four methods put the way from the gaseous precursor to the film too far uphill, by a mean 1.6 to 1.9 eV a molecule (47% to 57% of the mean size). Their spread doesn't show this error, and how it's shared among the steps is unknown.", "A random 75 early fragments were searched again, about three times as hard and from another seed. In rev-vdW-DF2 that found a state over 0.1 eV lower (3% of a mean formation energy) in 6 of them, by at most 0.8 eV. The larger ones among them had had about 50 to 65 starts on PET-MAD, where later ones have 112."], "first_starts_that_became_something_else_on_PET-MAD": {"NbBr3* + Br*": 26}, "adsorption_energy_eV": {"reaction": "NbBr4(g) → NbBr4*", "unpaired_electrons_in_the_gas": 1, "rev-vdW-DF2": -3.36, "r²SCAN+rVV10": -3.32, "optB88-vdW": -3.16, "RPBE": -1.64, "range": "1.72 eV, 60% of their mean size (0.20 eV without RPBE)", "signs": "agree"}, "formation_energy_eV": {"reaction": "Nb(solid) + 4 HBr(g) → NbBr4* + 2 H2(g)", "rev-vdW-DF2": -5.94, "r²SCAN+rVV10": -6.28, "optB88-vdW": -6.06, "RPBE": -4.36, "range": "1.92 eV, 34% of their mean size (0.34 eV without RPBE)", "signs": "agree"}, "desorption": {"about": "Whole, by detailed balance with an ideal gas, assuming that every collision sticks with no barrier, on 15 sites a nm². It may react sooner. The adsorbate's atoms vibrate harmonically on a rigid slab, with imaginary modes and those under 50 cm⁻¹ raised to that, which understates the entropy of what is loosely bound.", "°C": [200, 300, 400], "rev-vdW-DF2_zero_point_change_on_adsorbing_eV": 0.02, "free_energy_of_adsorption_at_10_Pa_eV": {"rev-vdW-DF2": [-1.87, -1.57, -1.28], "r²SCAN+rVV10": [-1.82, -1.53, -1.23], "optB88-vdW": [-1.67, -1.38, -1.08], "RPBE": [-0.15, 0.15, 0.44]}, "log10_rate_constant_per_s": {"rev-vdW-DF2": [-16.3, -10.3, -6.1], "r²SCAN+rVV10": [-15.8, -9.9, -5.7], "optB88-vdW": [-14.2, -8.5, -4.6], "RPBE": [2.0, 4.9, 6.8], "range": [18.3, 15.2, 12.9], "range_without_RPBE": [2.1, 1.8, 1.5]}}, "in_rev-vdW-DF2": {"bonded": "Nb to 2 Nb and 5 Si; Br to 1 Si (×2); Br to 1 Nb (×2)", "bonds_to_the_slab_Å": {"Nb1–Si(s)": [2.54, 2.54, 2.76, 2.83, 2.98], "Nb1–Nb(s)": [3.1, 3.16], "Br2–Si(s)": [2.41], "Br3–Nb(s)": [2.76], "Br4–Nb(s)": [2.77], "Br5–Si(s)": [2.4]}, "own_bonds_Å": {"Nb1–Br2": 2.95, "Nb1–Br3": 2.77, "Nb1–Br4": 2.76, "Nb1–Br5": 2.94}, "bader_charge_e": -1.02, "bader_charges_e": {"Nb1": 1.11, "Br2": -0.56, "Br3": -0.52, "Br4": -0.51, "Br5": -0.55}, "work_function_eV": {"clean": 4.98, "with_it": 5.13}, "d_band_centre_of_the_bonded_atoms_when_clean_eV": 0.64, "largest_move_of_a_slab_atom_Å": 0.34, "wavenumbers_cm-1": "43 45 59 67 75 82 99 112 121 136 145 152 180 182 201", "poses_and_their_eV_above_it_on_the_structures_mesh": [["Nb to 2 Nb and 5 Si; Br to 1 Si (×2); Br to 1 Nb (×2)", 0.0], ["Nb to 2 Nb and 4 Si; Br to 1 Nb; Br to 1 Si; Br to 1 Nb and 1 Si", 0.17], ["Nb to 3 Nb and 3 Si; Br to 1 Nb (×3)", 0.6]], "structure_Å": "Nb1 0.00 0.00 0.96; Br2 2.57 0.19 2.40; Br3 -2.47 -0.55 2.10; Br4 0.04 2.55 2.01; Br5 0.20 -2.62 2.27; Si(s) -0.14 -0.01 -1.57; Nb(s) -2.54 -1.00 -0.62; Nb(s) 0.67 2.54 -0.68; Si(s) 1.68 -1.49 -0.65; Si(s) -0.69 -2.75 0.05; Si(s) 2.55 0.86 0.08; Si(s) -1.80 1.47 -0.06"}, "run_times": ["a search for a fragment's poses with the learned potential PET-MAD (92 atoms): 575 s on 16 vCPUs (AMD EPYC).", "relaxations with a learned potential, and not DFT (92 atoms): 22 s on one shared H100.", "rev-vdW-DF2 relaxation of a slab, 4 runs (87 to 92 atoms): 33 to 516 s each on 16 vCPUs (AMD EPYC, Intel Xeon).", "rev-vdW-DF2 single point on a slab, with a search for lower electronic states, 3 runs (87 to 92 atoms): 16 to 384 s each on 16 vCPUs (AMD EPYC, Intel Xeon).", "r²SCAN+rVV10 single point on a slab, with a search for lower electronic states, 2 runs (87 to 92 atoms): 89 to 293 s each on 16 vCPUs (AMD EPYC, Intel Xeon).", "optB88-vdW single point on a slab, with a search for lower electronic states, 2 runs (87 to 92 atoms): 37 to 48 s each on 16 vCPUs (AMD EPYC).", "RPBE single point on a slab, with a search for lower electronic states, 2 runs (87 to 92 atoms): 24 to 32 s each on 16 vCPUs (AMD EPYC).", "rev-vdW-DF2 force constants of an adsorbate by finite differences in the DFT code (92 atoms): 396 s on 16 vCPUs (AMD EPYC)."]}